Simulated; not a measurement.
{"formula": "Pd4AuTe8", "space_group": "R-3m", "property": "relaxed structure and formation energy", "method": {"name": "r²SCAN+rVV10", "program": "dft"}, "notes": ["A learned potential took the relaxation's first steps, and DFT finished it. No distortion of lower symmetry was looked for, except any that an order of spins or orbitals brings, so the crystal may be unstable against one.", "The values with spin–orbit coupling rest on a further run, with no atom moved. All the others leave it out.", "The hull is built from a list of measured and predicted phases of these elements, in the same method. Most of those were relaxed by a learned potential and then loosely by DFT, which in a few left the potential's cell as it was.", "In our tests the cohesive energies of 22 transition metals missed by 0.4 eV per atom on average, and a compound carries its elements' errors in proportion.", "The states at the Fermi level are averaged over about 0.1 eV.", "A label such as Pd1 counts that element's sites, in the structure's order.", "The formation energy is relative to fcc Pd (ferromagnetic in r²SCAN+rVV10, unlike the real metal; the moments lower that metal by about 10 meV per Pd atom), fcc Au and trigonal Te.", "Our list of phases has no other structure of this formula, so none was compared."], "structure": {"cell": {"a": 7.968, "c": 18.821}, "sites": [["Pd", "3a", 0, 0, 0], ["Pd", "9e", 0.5, 0, 0], ["Au", "3b", 0, 0, 0.5], ["Te", "6c", 0, 0, 0.2577], ["Te", "18h", 0.1647, 0.8353, 0.5913]], "relaxed_in": "r²SCAN+rVV10", "before_relaxation": {"source": "a calculated one from the Alexandria database", "space_group": "R-3m", "cell": {"a": 8.063, "c": 19.641}, "sites": [["Pd", "3a", 0, 0, 0], ["Pd", "9e", 0.5, 0, 0], ["Au", "3b", 0, 0, 0.5], ["Te", "6c", 0, 0, 0.2621], ["Te", "18h", 0.1628, 0.8372, 0.5946]]}}, "values": {"formation_energy_eV_per_atom": -0.225, "energy_above_hull_meV_per_atom": 97, "cohesive_energy_eV_per_atom": 3.43, "band_gap_eV": 0.0, "states_at_fermi_level_per_eV_per_atom": 0.48, "unenhanced_sommerfeld_coefficient_mJ_per_K2_per_mol_of_atoms": 1.12, "density_g_per_cm3": 7.91, "volume_Å3_per_atom": 26.53, "magnetic_order": "none", "formation_energy_with_spin_orbit_eV_per_atom": -0.223, "band_gap_with_spin_orbit_eV": 0.0, "states_at_fermi_level_with_spin_orbit_per_eV_per_atom": 0.49, "dimensions_of_bonding": 3, "is_polar": false, "nearest_neighbours_Å": {"Pd–Te": 2.69, "Au–Te": 2.85}, "neighbours": {"Pd1": "6 Te at 2.73 Å [PdTe₆ octahedron, angles 85 to 95°]", "Pd2": "6 Te (4 at 2.69 and 2 at 2.70 Å) [PdTe₆ octahedron, angles 85 to 95°]", "Au": "6 Te at 2.85 Å [AuTe₆ octahedron]", "Te1": "3 Pd at 2.70 Å", "Te2": "3 Pd (2 at 2.69 and 1 at 2.73 Å) and 1 Au at 2.85 Å"}, "shortest_distances_of_other_pairs_Å": {"Pd–Au": 3.89, "Pd–Pd": 3.98}, "lowest_mixture_of_other_formulas": [{"formula": "PdTe2", "space_group": "P-3m1", "share_of_atoms": 0.923, "formation_energy_eV_per_atom": -0.349, "structure_is_from": "the Materials Project"}, {"formula": "Au", "share_of_atoms": 0.077}], "energy_above_that_mixture_meV_per_atom": 97}, "notes_on_the_results": {"notes": ["Through its 6 Te, Pd1 shares edges with 6 Pd, and corners with 6 Au. Through its 6 Te, Pd2 shares edges with 6 Pd and 2 Au. Through its 6 Te, Au shares edges with 6 Pd, and corners with 6 Pd.", "No lower state came from starting with parallel or opposed spins."], "on_the_method": {"known_error": "On compounds with a large volume per atom in our tests, it missed measured formation enthalpies by 0.06 eV per atom and volumes by 1.7% on average. Its competing phases and elements may have used any of our builds. Put on one zero, their energies agreed within 0.13 meV per atom in nine of ten, but about one magnetic run in fifty ended in another state."}}, "run_times": {"relaxation_and_ground_state": ["The learned potential PET-MAD, first guess at the structure, which DFT may not use (13 atoms): 7 s on 4 vCPUs (AMD EPYC).", "r²SCAN+rVV10 single point, 2 runs (13 atoms): 9 s (98 k-points, light settings) and 16 s (3×3×3 k-mesh, spin-polarised) on 4 vCPUs (Intel Xeon).", "r²SCAN+rVV10 single point, 9 runs: from 8 s to 30 s (both of those: 13 atoms, 98 k-points, spin-polarised, light settings) on 16 vCPUs (Intel Xeon), summing to 2.2 min.", "r²SCAN+rVV10 relaxation (13 atoms, 5×5×5 k-mesh, 6 steps): 16 s on 16 vCPUs (Intel Xeon).", "r²SCAN+rVV10 single point with band energies (13 atoms, 5×5×5 k-mesh, bands at 91 k-points): 18 s on 16 vCPUs (Intel Xeon).", "r²SCAN+rVV10 single point with density of states (13 atoms, 4×4×4 k-mesh, 8×8×8 k-mesh for the density of states): 13 s on 16 vCPUs (Intel Xeon).", "r²SCAN+rVV10+SOC single point with density of states (13 atoms, 4×4×4 k-mesh, 8×8×8 k-mesh for the density of states): 37 s on 16 vCPUs (Intel Xeon).", "Together these used 59 vCPU-minutes."]}}